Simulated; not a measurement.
{"formula": "Sr2NiAuN", "space_group": "P4/mmm", "property": "orbital make-up of the electronic states", "method": {"name": "r²SCAN, with Löwdin's projections of the states", "program": "our DFT code", "known_error": "In our tests on 61 crystals, our DFT code and VASP agreed within 0.05 eV on a centre and 1 point on a share nine times in ten, but another choice of orbitals often changes a share by 10 to 60% of itself, and typically moves a centre by 0.1 eV, or by 0.3 for an early metal's d and 0.7 for a metal's p."}, "notes": ["Our DFT code projects the states on free atoms' orbitals, made orthogonal by Löwdin's method, and our own script averages over energy, so counts and shares are approximate.", "A shell's centre is the mean energy of the middle 80% of its filled states, over all its element's atoms, and its marks are the means around their 10% and 90% points. Its count includes its share of the bonds, so a formally empty shell has one too.", "What a shell has below the lowest energy that is counted, as in the 2s bands of N, O and F, is left out, so its count can be short.", "Energies are from the Fermi level, and states are counted down to −12 eV. A shell may have gaps between its marks, so its centre is a mean and needn't be a level. Weight in a distant band can pull a mark far out, and the centre too.", "Densities of states are of both spins, and are converged to about 5%, except beside narrow peaks and in dips. Those at the Fermi level are averaged over about 0.1 eV, so beside a steep edge they take in its tail.", "The rest of the states lies in shells that aren't named, such as most elements' outer s, or in no orbital, as between the atoms. Most metals' empty p shells aren't projected on, so their neighbours' counts and shares take in part of that weight.", "The empty d shell of Sr is projected on for the shares, and not for the counts.", "The d shell of Sr is wide enough to take in part of the neighbours' states, so its weight at the Fermi level can be too high.", "These states are calculated without spin–orbit coupling, which would split Au 5d."], "caution": "The crystal's structure or ground state is in some doubt; see the notes after the results.", "structure": {"cell": {"a": 5.386, "c": 3.577}, "sites": [["Sr", "2e", 0, 0.5, 0.5], ["Ni", "1a", 0, 0, 0], ["Au", "1c", 0.5, 0.5, 0], ["N", "1b", 0, 0, 0.5]], "relaxed_in": "r²SCAN", "starting_structure": "a calculated one from the Alexandria database"}, "values": {"filled_shells": {"Ni 3d": {"electrons_per_atom": 8.7, "centre_eV": -2.21, "lower_mark_eV": -4.5, "upper_mark_eV": -1.2}, "Au 5d": {"electrons_per_atom": 9.9, "centre_eV": -4.86, "lower_mark_eV": -5.1, "upper_mark_eV": -4.5}, "N 2p": {"electrons_per_atom": 4.5, "centre_eV": -4.0, "lower_mark_eV": -5.9, "upper_mark_eV": -1.3}}, "states_at_the_fermi_level_per_eV_per_atom": 0.46, "mean_states_per_eV_per_atom_in_ranges_from_the_fermi_level": {"−1.5 to 0 eV": 0.35, "−0.3 to 0 eV": 0.47, "0 to 0.3 eV": 0.48, "0 to 1.5 eV": 0.56}, "shares_at_the_fermi_level_percent": {"Ni 3d": 32, "Sr 4d": 32, "N 2p": 16, "Au 5d": 1, "the rest": 19}, "states_at_the_fermi_level_per_eV_per_atom_of_its_element": {"Sr 4d": 0.36, "Ni 3d": 0.74, "Au 5d": 0.023, "N 2p": 0.37}}, "ground_state": {"method": "r²SCAN", "program": "our DFT code", "energy_above_hull_meV_per_atom": 35, "magnetic_order": "none", "kind_of_order_is_decided_in_this_method": false}, "notes_on_the_results": {"notes": ["Within 1.5 eV of the Fermi level the density of states, per eV and atom and averaged over about 0.1 eV, is highest (0.80) at +0.80 eV. It stays above half of that from −0.53 to +1.28 eV. Within 1.5 eV of the Fermi level it is lowest (0.25) at the upper end of that range.", "The remaining notes are on the crystal's structure and ground state.", "The magnetic order is undecided, since the lowest states are too close to rank with confidence."]}, "run_times": {"this_property": ["Our DFT code, r²SCAN single point with density of states, 2 runs (5 atoms, 490 k-points, 2,592-point k-mesh for the density of states): 31 s each on 4 vCPUs (AMD EPYC).", "Of these, the runs added for the analysis of the shells (methods run: r²SCAN) used 2.1 vCPU-minutes.", "Of these, the runs added for the analysis of the Fermi level (methods run: r²SCAN) used 2.1 vCPU-minutes.", "A calculation may also rest on runs that weren't added for it."]}}